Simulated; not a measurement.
{"formula": "V2Mn4Ga3C3", "space_group": "C2/c", "property": "relaxed structure and formation energy", "method": {"name": "r²SCAN", "program": "dft", "known_error": "On magnetic metals in our tests, it missed measured formation enthalpies by 0.08 eV per atom and volumes by 2% on average. Its competing phases and elements may have used any of our builds. Put on one zero, their energies agreed within 0.13 meV per atom in nine of ten, but about one magnetic run in fifty ended in another state."}, "notes": ["A learned potential took the relaxation's first steps, and DFT finished it. No distortion of lower symmetry was looked for, except any that an order of spins or orbitals brings, so the crystal may be unstable against one.", "The hull is built from a list of measured and predicted phases of these elements, in the same method. Most of those were relaxed by a learned potential and then loosely by DFT, which in a few left the potential's cell as it was.", "In our tests the cohesive energies of 22 transition metals missed by 0.4 eV per atom on average, and a compound carries its elements' errors in proportion.", "The states at the Fermi level are averaged over about 0.1 eV.", "A label such as Mn1 counts that element's sites, in the structure's order.", "Our list of phases has no other structure of this formula, so none was compared.", "r²SCAN can give a metal moments that are too large, or that the real one lacks, and can choose the wrong order."], "values": {"formation_energy_eV_per_atom": -0.286, "energy_above_hull_meV_per_atom": 53, "cohesive_energy_eV_per_atom": 4.75, "band_gap_eV": 0.0, "states_at_fermi_level_per_eV_per_atom": 0.46, "unenhanced_sommerfeld_coefficient_mJ_per_K2_per_mol_of_atoms": 1.1, "density_g_per_cm3": 6.74, "volume_Å3_per_atom": 11.64, "magnetic_order": "antiferromagnetic", "kind_of_order_is_decided_in_this_method": true, "net_moment_μB_per_formula_unit": 0.0, "dimensions_of_bonding": 3, "is_polar": false, "nearest_neighbours_Å": {"V–C": 1.97, "Mn–C": 2.03, "Mn–Ga": 2.63}, "neighbours": {"V": "3 C (1 at 1.97, 1 at 1.98 and 1 at 1.99 Å), 3 Ga (1 at 2.68, 1 at 2.69 and 1 at 2.70 Å), 1 V at 2.72 Å and 8 Mn at 2.76 to 2.95 Å", "Mn1 and Mn2": "3 C at 2.03 to 2.04 Å, 3 Ga at 2.63 to 2.66 Å, 4 V at 2.76 to 2.95 Å and 5 Mn at 2.81 to 2.94 Å", "Ga1 and Ga2": "4 Mn at 2.63 to 2.66 Å, 2 V at 2.68 to 2.70 Å and 6 Ga at 2.88 to 2.93 Å [anticuboctahedron]", "C1": "2 V at 1.97 Å and 4 Mn at 2.04 Å [CV₂Mn₄ octahedron]", "C2": "2 V at 1.98 and 1.99 Å and 4 Mn at 2.03 Å [CV₂Mn₄ octahedron, angles 87 to 94°]"}, "lowest_mixture_of_other_formulas": [{"formula": "MnGa", "space_group": "P4/mmm", "share_of_atoms": 0.333, "formation_energy_eV_per_atom": -0.236, "structure_is_from": "the Materials Project"}, {"formula": "Mn2GaC", "space_group": "P6_3/mmc", "share_of_atoms": 0.333, "formation_energy_eV_per_atom": -0.173, "structure_is_by_analogy": true}, {"formula": "V6C5", "space_group": "P3_112", "share_of_atoms": 0.306, "formation_energy_eV_per_atom": -0.662, "structure_is_from": "the Materials Project"}, {"formula": "C", "share_of_atoms": 0.028}], "energy_above_that_mixture_meV_per_atom": 53}, "structure": {"cell": {"a": 8.731, "b": 5.055, "c": 12.998, "beta": 103.06}, "sites": [["V", "8f", 0.0576, 0.0853, 0.9169], ["Mn", "8f", 0.113, 0.4193, 0.0896], ["Mn", "8f", 0.2189, 0.4147, 0.4104], ["Ga", "4e", 0, 0.5853, 0.25], ["Ga", "8f", 0.1648, 0.0819, 0.2501], ["C", "4c", 0.25, 0.25, 0], ["C", "8f", 0.0827, 0.2478, 0.5001]], "relaxed_in": "r²SCAN", "before_relaxation": {"source": "a calculated one from the Open Quantum Materials Database", "space_group": "C2/c", "cell": {"a": 8.724, "b": 5.008, "c": 12.744, "beta": 103.21}, "sites": [["V", "8f", 0.054, 0.0842, 0.9108], ["Mn", "8f", 0.1119, 0.4178, 0.0843], ["Mn", "8f", 0.2215, 0.4162, 0.4157], ["Ga", "4e", 0, 0.5618, 0.25], ["Ga", "8f", 0.1774, 0.0943, 0.25], ["C", "4c", 0.25, 0.25, 0], ["C", "8f", 0.0831, 0.2498, 0.4998]]}}, "notes_on_the_results": {"notes": ["Through its 3 C, V shares edges with 1 V and 2 Mn, and corners with 1 V (V–C–V 180°) and 8 Mn. Through its 3 C, each Mn shares edges with 1 V and 2 Mn, and corners with 4 V and 5 Mn (Mn–C–Mn 91 to 180°). That count leaves out Ga.", "The formation energy is relative to bcc V, antiferromagnetic δ-Mn (lower in r²SCAN than its usual form), α-Ga and graphite."]}, "run_times": {"relaxation_and_ground_state": ["The learned potential PET-OMat, first guess at the structure, which DFT may not use (24 atoms): 10 s on 4 vCPUs (AMD EPYC).", "r²SCAN single point (24 atoms, 36 k-points, spin-polarised): 34 s on 4 vCPUs (Intel Xeon).", "r²SCAN single point, 62 runs: from 17 s (24 atoms, 120 k-points, light settings) to 3.1 min (24 atoms, 352 k-points, spin-polarised) on 16 vCPUs, summing to 47 min.", "r²SCAN relaxation, 5 runs (6 steps): from 41 s (24 atoms, 160 k-points) to 2.0 min (24 atoms, 160 k-points, spin-polarised) on 16 vCPUs, summing to 7.5 min.", "r²SCAN single point (24 atoms, 120 k-points, spin-polarised, light settings): 3.4 min on 16 vCPUs (AMD EPYC).", "r²SCAN single point with band energies (24 atoms, 300 k-points, bands at 418 k-points, spin-polarised): 3.3 min on 16 vCPUs (Intel Xeon).", "Together these used 16 vCPU-hours."]}}